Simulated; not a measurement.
{"formula": "NbRhPt2", "space_group": "P4/mmm", "property": "plasma frequency and Fermi velocity", "method": {"name": "r²SCAN", "program": "The DFT code and BoltzTraP2 26.3.1", "known_error": "In our tests on 28 metals, its plasma frequencies missed the measured ones by 13% in the median and were mostly too high, most of all in the magnets Fe and FeSn, at 1.7 and 2.6 times the measured."}, "notes": ["BoltzTraP2 interpolated the bands from 5202 irreducible k-points. The sums over the Fermi surface are at 300 K, without spin–orbit coupling. The plasma frequency is Drude's, unscreened. All electrons are taken to have one mean free path λ, which isn't calculated. Correlations that make electrons heavier are left out."], "values": {"plasma_frequency_eV": 3.06, "rms_fermi_velocity_1e5_m_per_s": 4.31, "resistivity_times_mean_free_path_1e-16_ohm_m2": 26.7, "lowest_plasma_frequency_eV": 2.89, "highest_plasma_frequency_eV": 3.38, "resistivity_times_mean_free_path_along_best_axis_1e-16_ohm_m2": 22.6, "resistivity_times_mean_free_path_along_worst_axis_1e-16_ohm_m2": 29.5}, "structure": {"cell": {"a": 3.9, "c": 4.008}, "sites": [["Nb", "1a", 0, 0, 0], ["Rh", "1c", 0.5, 0.5, 0], ["Pt", "2e", 0, 0.5, 0.5]], "relaxed_in": "r²SCAN", "starting_structure": "a calculated one from the Alexandria database"}, "ground_state": {"method": "r²SCAN", "program": "dft", "energy_above_hull_meV_per_atom": 29, "magnetic_order": "none"}, "notes_on_the_results": {"notes": ["The plasma frequency is 2.89 eV in the ab plane and 3.38 along c, with a root mean square of 3.06. On their own k-mesh, these sums have 0.29 states per eV and atom at the Fermi level.", "The resistivity times λ is 29.5 × 10⁻¹⁶ Ω m² in the ab plane and 22.6 along c, with a harmonic mean of 26.7."]}, "run_times": {"this_property": ["r²SCAN single point with band energies, 7 runs (4 atoms, 686 k-points): from 12 s (bands at 128 k-points) to 18 s (bands at 320 k-points) on 4 vCPUs (AMD EPYC), summing to 1.8 min.", "r²SCAN single point with band energies, 5 runs (4 atoms, 686 k-points): from 9 s (bands at 975 k-points) to 12 s (bands at 1,734 k-points) on 16 vCPUs (AMD EPYC), summing to 50 s.", "BoltzTraP2, band interpolation and Boltzmann transport, 4 runs (4 atoms, 7 bands): from 8 s (128 irreducible k-points) to 42 s (1,950 irreducible k-points) on 4 vCPUs (Intel Xeon), summing to 72 s.", "BoltzTraP2, band interpolation and Boltzmann transport (4 atoms, 7 bands, 5,202 irreducible k-points): 2.0 min on 32 vCPUs (Intel Xeon).", "Together these used 89 vCPU-minutes."]}}